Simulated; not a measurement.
{"material": "P6₃/mmc Nb₂GaC(0001) on P6₃/mmc Ru(0001)", "family": "joints between two conductors", "design": {"substrate": "Ru", "film": "Nb2GaC", "fit": 1}, "method": "One abrupt interface between two stoichiometric slabs in vacuum, at 0 K, with the film strained to the substrate. Indices are on the axes of each space group's standard setting. Each crystal was relaxed beforehand in r²SCAN+rVV10 in VASP. The learned potential PET-MAD ranked its faces and endings, and with D3 chose the arrangement, and but for magnetic metals and some other magnets set the film's thinning and inner displacements and each slab's far face, which DFT holds as they are. r²SCAN+rVV10 in our DFT code (PAW, 480 eV, dipole correction) relaxed up to 6 Å on each side of the interface, and the same atoms of each slab alone, for up to three pairs of endings. The values are those of the pair with the highest work of separation less the cost of its two cuts, which is the potential's less what the bare slabs gain in DFT.", "check_against_measurements": {"summary": "The works were compared with published values for 30 pairs. The 6 pairs of solid elements, whose values rest on estimated surface energies, were 0.27 J/m² off (root mean square), but the 24 of a metal on a carbide, nitride or boride, mostly measured as liquid drops and then raised by 28% (the median by which the solid metals' calculated surface energies exceed their liquids' measured surface tensions), were 1.3 J/m² too high on average, and their differences hardly beat predicting none (1.15 against 1.26 J/m²). The work functions of 41 faces, nearly all of elements, were 0.31 eV off, and 0.11 eV too low on average. Works between other compounds, and the distance, are unchecked. About a fifth of the library was added after this comparison: most of its magnets, ordered alloys and semimetals, every crystal of over 24 atoms, and those with Pr, Nd or a noble gas.", "properties": {"work of separation": {"bar": "missed, with an error in a change of 1.18 J/m², against a bar of 0.45 and 1.44 for predicting no change", "least_change_taken_as_resolved": "1.45 J/m²"}, "contact potential": {"bar": "missed, with an error in a change of 0.41 eV, against a bar of 0.30 and 0.82 for predicting no change", "least_change_taken_as_resolved": "0.45 eV"}}}, "warnings": ["Nothing tests how far the two crystals would react in time, or whether this interface could be grown. Other faces, endings or oxygen contents can give very different values."], "substrate": {"formula": "Ru", "space_group": "P6_3/mmc", "lattice_lengths_A": [2.699, 2.699, 4.267], "face": "(0001)", "cells_in_the_ending": 1, "outer_planes_before_relaxing": "Ru, Ru at 2.1 Å", "bare_work_function_eV": 5.14}, "film": {"formula": "Nb2GaC", "space_group": "P6_3/mmc", "lattice_lengths_A": [3.126, 3.126, 13.54], "face": "(0001)", "cells_in_the_ending": 1, "outer_planes_before_relaxing": "Nb, C at 1.2 Å, Nb at 2.5 Å", "on_the_relaxed_bare_face": "each element's outermost atom lies at a depth of 0.0 Å for Nb, 1.2 Å for C and 4.6 Å for Ga", "note": "The lattice lengths are the unstrained crystal's, and the bare levels the strained film's.", "bare_work_function_eV": 4.79}, "fit": "3 cells of Nb₂GaC(0001) on 4 of Ru(0001), with [01-10] along [11-20], in 25.2 Å² and 48 atoms; the film is strained by −0.3% and −0.3% in the plane and +0.3% along its normal", "values": {"work_of_separation_J_per_m2": 5.82, "shortest_distance_across_A": 2.54, "contact_potential_eV": -0.35}, "standard_errors": {}, "definitions": {"work_of_separation_J_per_m2": "The energy to part the interface into two relaxed slabs, with the film still strained.", "shortest_distance_across_A": "The shortest distance between an atom of the substrate and one of the film.", "contact_potential_eV": "The film's work function less the substrate's, on the bare faces that join."}, "search": ["the learned potential PET-MAD, with D3's dispersion, relaxed 32 placings of 2 pairs of endings, and has a work of separation of 5.94 J/m² for this one", "Ru ends, before relaxing and in one cell of its face, in Ru, Ru at 2.1 Å", "Nb₂GaC ends, before relaxing and in one cell of its face, in Nb, C at 1.2 Å, Nb at 2.5 Å"], "other_endings": [], "bonding": "shortest distance across 2.54 Å (Nb–Ru, the film's atom first); contacts within 1.17 times their covalent radii and 0.7 Å of both atoms' shortest: Nb–Ru 27.7 per nm² at 2.54–3.21 Å", "structure": {"cell_A": [[5.398, 0.0, 0.0], [-2.699, 4.675, 0.0], [0.0, 0.0, 38.4]], "symbols": "Ru Ru Ru Ru Ru Ru Ru Ru Ru Ru Ru Ru Ru Ru Ru Ru Ru Ru Ru Ru Ru Ru Ru Ru Ga Nb C Nb Ga Nb C Nb Ga Nb C Nb Ga Nb C Nb Ga Nb C Nb Ga Nb C Nb", "substrate_atoms": 24, "positions_from_the_learned_potential_A": [[0.0, 1.56, 7.08], [1.35, 0.78, 9.13], [-0.0, 1.56, 11.28], [1.36, 0.76, 13.4], [0.06, 1.55, 15.53], [1.45, 0.65, 17.65], [-1.35, 3.89, 7.08], [0.0, 3.12, 9.13], [-1.35, 3.89, 11.28], [-0.0, 3.12, 13.41], [-1.38, 3.85, 15.53], [0.0, 3.11, 17.66], [2.7, 1.56, 7.08], [4.05, 0.78, 9.13], [2.7, 1.56, 11.28], [4.06, 0.79, 13.4], [2.7, 1.56, 15.53], [4.11, 0.92, 17.66], [1.35, 3.89, 7.08], [2.7, 3.12, 9.13], [1.35, 3.89, 11.28], [2.68, 3.12, 13.41], [1.33, 3.95, 15.53], [2.54, 3.09, 17.65], [4.5, 1.55, 31.32], [3.59, 3.1, 29.21], [-0.01, 3.1, 27.98], [4.49, 1.55, 26.75], [3.59, 3.1, 24.59], [4.48, 1.54, 22.42], [-0.01, 3.1, 21.24], [-1.77, 3.11, 19.95], [1.8, 3.1, 31.32], [0.89, 4.66, 29.21], [2.69, 4.66, 27.98], [1.79, 3.1, 26.75], [0.89, 4.66, 24.59], [1.8, 3.1, 22.42], [2.69, 4.66, 21.18], [0.88, 4.63, 19.95], [-0.9, 4.66, 31.32], [0.89, 1.55, 29.21], [2.69, 1.55, 27.98], [-0.91, 4.66, 26.75], [0.89, 1.55, 24.59], [-0.91, 4.67, 22.42], [2.69, 1.55, 21.17], [0.87, 1.58, 19.95]], "relaxed_positions_A": [[0.0, 1.56, 7.08], [1.35, 0.78, 9.13], [-0.0, 1.56, 11.28], [1.34, 0.77, 13.41], [0.03, 1.56, 15.52], [1.43, 0.69, 17.65], [-1.35, 3.89, 7.08], [0.0, 3.12, 9.13], [-1.35, 3.89, 11.28], [-0.01, 3.12, 13.43], [-1.38, 3.87, 15.52], [-0.01, 3.12, 17.64], [2.7, 1.56, 7.08], [4.05, 0.78, 9.13], [2.7, 1.56, 11.28], [4.04, 0.79, 13.41], [2.69, 1.56, 15.53], [4.08, 0.91, 17.66], [1.35, 3.89, 7.08], [2.7, 3.12, 9.13], [1.35, 3.89, 11.28], [2.68, 3.12, 13.41], [1.33, 3.93, 15.52], [2.58, 3.09, 17.65], [4.5, 1.55, 31.35], [3.59, 3.11, 29.24], [-0.01, 3.11, 28.01], [4.49, 1.55, 26.78], [3.6, 3.11, 24.61], [4.49, 1.54, 22.44], [-0.0, 3.11, 21.26], [-1.75, 3.11, 19.95], [1.81, 3.11, 31.35], [0.9, 4.67, 29.24], [2.69, 4.66, 28.01], [1.79, 3.11, 26.78], [0.9, 4.67, 24.61], [1.81, 3.1, 22.44], [2.7, 4.66, 21.19], [0.88, 4.62, 19.95], [-0.89, 4.66, 31.35], [0.9, 1.55, 29.24], [2.69, 1.55, 28.01], [-0.91, 4.67, 26.78], [0.9, 1.55, 24.61], [-0.91, 4.67, 22.44], [2.69, 1.55, 21.17], [0.86, 1.59, 19.95]], "largest_force_eV_per_A": 0.072}, "run_times": ["structure search with the learned potential PET-MAD and D3 (48 atoms): 80 s on 16 vCPUs (AMD EPYC).", "r²SCAN+rVV10 relaxation of a slab in our DFT code, 3 runs (24 to 48 atoms): 37 to 118 s each on 16 vCPUs (AMD EPYC).", "r²SCAN+rVV10 single point of a slab in our DFT code, 3 runs (24 to 48 atoms): 28 to 137 s each on 16 vCPUs (AMD EPYC, Intel Xeon)."]}